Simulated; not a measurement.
{"material": "Cu(111) on HfO₂(101) (tetragonal zirconia structure)", "family": "metal films on oxides and halides", "design": {"metal": "Cu(111)", "substrate": "t-HfO2(101)"}, "interface": "Cu(111) on HfO₂(101) (tetragonal zirconia structure)", "metal_structure": "fcc", "model": "A clean film on a clean face, at 0 K. It is strained to a common cell with at least six of its atoms to a layer, and never to a smaller one or a multiple of that, even where the two lattices match, so it usually meets the face at many different sites. The work of adhesion is the work to part them, or twice the metal's surface energy if that is less. The contact angle follows from it by the Young–Dupré equation.", "method": "r²SCAN+rVV10 with PAW at 450 eV, in the DFT code. The learned potential PET-MAD searched for the face's reconstruction and the film's placing, and DFT relaxed the lowest that it found, with the ceramic's lower half held and the film's outer layers rigid. There is no dipole correction. Each material's crystal and surface energy, and an insulator's band edges, were calculated once beforehand, and aren't among this design's timed runs.", "check_against_measurements": {"summary": "The work of adhesion was compared with published wetting, mostly read at second hand (Harding 1970, Ogino 1973, Li 1992, Gladkikh 2015, and others). Nearly all is of liquid drops, whose works were divided by 0.78, the median ratio of the liquids' measured tensions to the calculated surface energies. On 46 pairs, changes were 0.73 J/m² off, against 0.84 for predicting none, but changes of substrate alone were no better than predicting none, and Fe, Co and Ni on silica came out about 1 J/m² too low. So the least change is supported only for a change of metal. A single contact angle, fitted to all pairs, does better, at 0.60. Pairs that reacted in the laboratory were left out, though some are allowed here, such as Ti on MgO. The angle was not scored, and the height and the barrier are unchecked. Three pairs that were found later, on Y₂O₃ and BaTiO₃, were missed by 0.4 to 0.6 J/m², and leave those figures nearly as they are. Only 16 of the listed crystals were compared, so the rest are unchecked, as are films of Sb, Bi and compounds.", "properties": {"work of adhesion": {"bar": "missed, with an error in a change of 0.73 J/m² where at most 0.45 was allowed, and 73% of signs right where 80% were needed", "least_change_taken_as_resolved": "0.8 J/m²"}}, "failed": {"a work of adhesion's change between two substrates": "an error in a change of 0.68 J/m², against a bar of 0.45 and 0.60 for predicting no change"}}, "work_of_adhesion_J_per_m2": 0.9, "work_to_part_J_per_m2": 0.9, "work_to_part_before_sides_relax_J_per_m2": 1.1, "work_to_part_by_PET_MAD_J_per_m2": 0.61, "given_back_as_sides_relax_J_per_m2": {"film": 0.07, "ceramic": 0.13}, "contact_angle_degrees": 121, "metal_surface_energy_J_per_m2": 1.85, "ceramic_surface_energy_mean_of_both_faces_J_per_m2": 1.57, "first_layer_above_highest_ceramic_atom_angstrom": 2.0, "first_layer_to_nearest_ceramic_atom": {"Cu–O": {"least_angstrom": 2.02, "mean_angstrom": 2.57, "film_atoms": 17, "film_atoms_near_the_least": 6, "near_means_within_angstrom": 0.35}, "Cu–Hf": {"least_angstrom": 2.99, "mean_angstrom": 3.22, "film_atoms": 17, "film_atoms_near_the_least": 13, "near_means_within_angstrom": 0.35}}, "in_the_top_angstrom_of_a_cell_of_the_bare_face": "2 O and 2 Hf", "area_angstrom2": 89.7, "film_principal_strains": [0.0222, -0.0596], "angle_as_laid_between_film_shortest_in_plane_bond_and_face_shortest_repeat_degrees": 8.3, "k_mesh": [4, 2, 1], "electron_barrier_with_HSE06_edges_eV": 2.35, "ceramic_HSE06_gap_on_its_mesh_eV": 6.36, "barrier_range_over_the_middle_atoms_eV": 0.34, "barrier_definition": "The bulk's HSE06 conduction edge, lined up on the electrostatic potential at the slab's middle atoms, less the slab's r²SCAN+rVV10 Fermi level. The range is the span of those atoms' line-ups. That span is between single sites of a thin, relaxed slab, and isn't the mean's error. In 173 test designs the innermost atoms alone moved the mean by at most about 0.25 eV.", "bulk_HSE06_and_r2SCAN_edges_seconds_on_16_CPUs": 11, "structure_relaxed_by_PET_MAD": {"cell_angstrom": [[-6.285, 0.0, 0.0], [0.0, -14.274, 0.0], [0.0, 0.0, 26.928]], "elements": ["O", "O", "O", "O", "O", "O", "O", "O", "Hf", "Hf", "Hf", "Hf", "Hf", "Hf", "Hf", "Hf", "O", "O", "O", "O", "O", "O", "O", "O", "O", "O", "O", "O", "O", "O", "O", "O", "Hf", "Hf", "Hf", "Hf", "Hf", "Hf", "Hf", "Hf", "O", "O", "O", "O", "O", "O", "O", "O", "O", "O", "O", "O", "O", "O", "O", "O", "Hf", "Hf", "Hf", "Hf", "Hf", "Hf", "Hf", "Hf", "O", "O", "O", "O", "O", "O", "O", "O", "Cu", "Cu", "Cu", "Cu", "Cu", "Cu", "Cu", "Cu", "Cu", "Cu", "Cu", "Cu", "Cu", "Cu", "Cu", "Cu", "Cu", "Cu", "Cu", "Cu", "Cu", "Cu", "Cu", "Cu", "Cu", "Cu", "Cu", "Cu", "Cu", "Cu", "Cu", "Cu", "Cu", "Cu", "Cu", "Cu", "Cu", "Cu", "Cu", "Cu", "Cu", "Cu", "Cu", "Cu", "Cu", "Cu", "Cu", "Cu", "Cu", "Cu", "Cu", "Cu", "Cu", "Cu", "Cu", "Cu", "Cu", "Cu", "Cu", "Cu", "Cu", "Cu", "Cu", "Cu", "Cu", "Cu", "Cu", "Cu"], "positions_angstrom": [[-1.037, -9.108, 5.5], [-1.037, -5.54, 5.5], [-1.037, -1.971, 5.5], [-1.037, -12.677, 5.5], [-4.501, -10.75, 5.749], [-4.501, -7.182, 5.749], [-4.501, -3.613, 5.749], [-4.501, -0.045, 5.749], [-2.248, -10.643, 6.448], [-2.248, -7.074, 6.448], [-2.248, -3.506, 6.448], [-2.248, -14.212, 6.448], [-5.469, -8.986, 6.359], [-5.469, -5.418, 6.359], [-5.469, -1.849, 6.359], [-5.469, -12.555, 6.359], [-3.081, -8.916, 7.045], [-3.081, -5.347, 7.045], [-3.081, -1.778, 7.045], [-3.081, -12.484, 7.045], [-0.379, -10.83, 7.266], [-0.379, -7.262, 7.266], [-0.379, -3.693, 7.266], [-0.379, -0.125, 7.266], [-5.237, -9.038, 8.417], [-5.237, -5.47, 8.417], [-5.237, -1.901, 8.417], [-5.237, -12.607, 8.417], [-2.503, -10.706, 8.719], [-2.503, -7.137, 8.719], [-2.503, -3.569, 8.719], [-2.503, 0.0, 8.719], [-0.207, -10.706, 9.303], [-0.207, -7.137, 9.303], [-0.207, -3.569, 9.303], [-0.207, 0.0, 9.303], [-3.35, -8.922, 9.303], [-3.35, -5.353, 9.303], [-3.35, -1.784, 9.303], [-3.35, -12.49, 9.303], [-1.059, -8.934, 9.98], [-1.051, -5.366, 9.973], [-1.067, -1.797, 9.971], [-1.054, -12.504, 9.979], [-4.622, -10.816, 10.186], [-4.626, -7.219, 10.197], [-4.601, -3.675, 10.198], [-4.628, -0.081, 10.191], [-3.208, -9.011, 11.353], [-3.158, -5.465, 11.406], [-3.211, -1.815, 11.372], [-3.182, -12.584, 11.381], [-0.452, -10.724, 11.687], [-0.474, -7.166, 11.701], [-0.435, -3.58, 11.651], [-0.444, -14.297, 11.694], [-4.452, -10.746, 12.217], [-4.443, -7.176, 12.23], [-4.436, -3.606, 12.229], [-4.449, -0.032, 12.226], [-1.356, -8.939, 12.232], [-1.272, -5.339, 12.242], [-1.335, -1.805, 12.226], [-1.311, -12.504, 12.242], [-5.3, -8.96, 12.899], [-5.337, -5.382, 12.811], [-5.325, -1.837, 12.892], [-5.319, -12.517, 12.858], [-2.586, -10.769, 13.13], [-2.606, -7.357, 13.19], [-2.542, -3.583, 13.095], [-2.569, -0.068, 13.177], [-6.37, -4.728, 15.173], [-10.441, -3.893, 15.374], [-8.237, -3.086, 15.002], [-6.75, -7.236, 15.277], [-10.835, -6.367, 15.318], [-8.577, -5.571, 15.298], [-7.124, -9.778, 15.318], [-4.957, -8.92, 15.036], [-8.977, -8.047, 15.128], [-7.504, -12.304, 15.34], [-5.314, -11.486, 15.203], [-9.332, -10.63, 15.101], [-7.913, -14.774, 14.981], [-5.695, -13.989, 15.32], [-9.745, -13.145, 15.286], [-5.998, -16.467, 14.967], [-10.088, -15.667, 15.37], [-7.809, -4.342, 17.268], [-5.608, -3.494, 17.272], [-9.63, -2.699, 17.355], [-8.189, -6.915, 17.324], [-5.978, -6.03, 17.321], [-10.019, -5.23, 17.356], [-8.574, -9.4, 17.25], [-6.33, -8.574, 17.314], [-10.405, -7.765, 17.247], [-8.943, -11.9, 17.297], [-6.698, -11.097, 17.348], [-10.776, -10.237, 17.172], [-9.288, -14.448, 17.327], [-7.09, -13.636, 17.326], [-4.859, -12.772, 17.317], [-7.45, -16.113, 17.036], [-5.233, -15.308, 17.33], [-9.236, -4.024, 19.372], [-7.018, -3.184, 19.372], [-4.8, -2.344, 19.372], [-9.606, -6.543, 19.372], [-7.388, -5.703, 19.372], [-5.169, -4.864, 19.372], [-9.976, -9.062, 19.372], [-7.757, -8.222, 19.372], [-5.539, -7.382, 19.372], [-10.346, -11.581, 19.372], [-8.127, -10.741, 19.372], [-5.909, -9.902, 19.372], [-10.715, -14.1, 19.372], [-8.497, -13.26, 19.372], [-6.278, -12.42, 19.372], [-8.867, -15.779, 19.372], [-6.648, -14.94, 19.372], [-6.525, -4.584, 21.428], [-10.592, -3.744, 21.428], [-8.374, -2.904, 21.428], [-6.895, -7.103, 21.428], [-10.962, -6.263, 21.428], [-8.743, -5.423, 21.428], [-7.264, -9.622, 21.428], [-5.046, -8.782, 21.428], [-9.113, -7.942, 21.428], [-7.634, -12.141, 21.428], [-5.416, -11.301, 21.428], [-9.483, -10.461, 21.428], [-8.004, -14.66, 21.428], [-5.786, -13.82, 21.428], [-9.852, -12.98, 21.428], [-6.155, -16.339, 21.428], [-10.222, -15.499, 21.428]]}, "structure_relaxed_by_DFT": {"cell_angstrom": [[-6.285, 0.0, 0.0], [0.0, -14.274, 0.0], [0.0, 0.0, 26.928]], "elements": ["O", "O", "O", "O", "O", "O", "O", "O", "Hf", "Hf", "Hf", "Hf", "Hf", "Hf", "Hf", "Hf", "O", "O", "O", "O", "O", "O", "O", "O", "O", "O", "O", "O", "O", "O", "O", "O", "Hf", "Hf", "Hf", "Hf", "Hf", "Hf", "Hf", "Hf", "O", "O", "O", "O", "O", "O", "O", "O", "O", "O", "O", "O", "O", "O", "O", "O", "Hf", "Hf", "Hf", "Hf", "Hf", "Hf", "Hf", "Hf", "O", "O", "O", "O", "O", "O", "O", "O", "Cu", "Cu", "Cu", "Cu", "Cu", "Cu", "Cu", "Cu", "Cu", "Cu", "Cu", "Cu", "Cu", "Cu", "Cu", "Cu", "Cu", "Cu", "Cu", "Cu", "Cu", "Cu", "Cu", "Cu", "Cu", "Cu", "Cu", "Cu", "Cu", "Cu", "Cu", "Cu", "Cu", "Cu", "Cu", "Cu", "Cu", "Cu", "Cu", "Cu", "Cu", "Cu", "Cu", "Cu", "Cu", "Cu", "Cu", "Cu", "Cu", "Cu", "Cu", "Cu", "Cu", "Cu", "Cu", "Cu", "Cu", "Cu", "Cu", "Cu", "Cu", "Cu", "Cu", "Cu", "Cu", "Cu", "Cu", "Cu"], "positions_angstrom": [[-1.037, -9.108, 5.5], [-1.037, -5.54, 5.5], [-1.037, -1.971, 5.5], [-1.037, -12.677, 5.5], [-4.501, -10.75, 5.749], [-4.501, -7.182, 5.749], [-4.501, -3.613, 5.749], [-4.501, -0.045, 5.749], [-2.248, -10.643, 6.448], [-2.248, -7.074, 6.448], [-2.248, -3.506, 6.448], [-2.248, -14.212, 6.448], [-5.469, -8.986, 6.359], [-5.469, -5.418, 6.359], [-5.469, -1.849, 6.359], [-5.469, -12.555, 6.359], [-3.081, -8.916, 7.045], [-3.081, -5.347, 7.045], [-3.081, -1.778, 7.045], [-3.081, -12.484, 7.045], [-0.379, -10.83, 7.266], [-0.379, -7.262, 7.266], [-0.379, -3.693, 7.266], [-0.379, -0.125, 7.266], [-5.237, -9.038, 8.417], [-5.237, -5.47, 8.417], [-5.237, -1.901, 8.417], [-5.237, -12.607, 8.417], [-2.503, -10.706, 8.719], [-2.503, -7.137, 8.719], [-2.503, -3.569, 8.719], [-2.503, 0.0, 8.719], [-0.207, -10.706, 9.303], [-0.207, -7.137, 9.303], [-0.207, -3.569, 9.303], [-0.207, 0.0, 9.303], [-3.35, -8.922, 9.303], [-3.35, -5.353, 9.303], [-3.35, -1.784, 9.303], [-3.35, -12.49, 9.303], [-1.062, -8.93, 9.922], [-1.064, -5.364, 9.888], [-1.072, -1.794, 9.908], [-1.067, -12.501, 9.891], [-4.622, -10.819, 10.172], [-4.626, -7.222, 10.182], [-4.602, -3.674, 10.184], [-4.625, -0.078, 10.18], [-3.19, -9.028, 11.324], [-3.132, -5.478, 11.39], [-3.194, -1.829, 11.345], [-3.149, -12.592, 11.371], [-0.496, -10.731, 11.635], [-0.517, -7.147, 11.66], [-0.486, -3.58, 11.601], [-0.496, -14.28, 11.641], [-4.444, -10.736, 12.202], [-4.447, -7.17, 12.216], [-4.433, -3.59, 12.218], [-4.436, -0.029, 12.214], [-1.347, -8.928, 12.247], [-1.272, -5.317, 12.28], [-1.33, -1.784, 12.242], [-1.3, -12.488, 12.291], [-5.333, -8.958, 12.805], [-5.339, -5.371, 12.726], [-5.355, -1.825, 12.784], [-5.325, -12.515, 12.771], [-2.596, -10.755, 13.111], [-2.635, -7.406, 13.164], [-2.561, -3.58, 13.085], [-2.587, -0.128, 13.158], [-6.376, -4.73, 15.121], [-10.454, -3.884, 15.317], [-8.238, -3.066, 15.01], [-6.755, -7.231, 15.229], [-10.836, -6.373, 15.272], [-8.58, -5.563, 15.24], [-7.134, -9.775, 15.255], [-4.962, -8.914, 15.022], [-8.988, -8.052, 15.095], [-7.503, -12.294, 15.269], [-5.313, -11.472, 15.161], [-9.352, -10.624, 15.074], [-7.896, -14.772, 14.996], [-5.679, -13.97, 15.246], [-9.739, -13.133, 15.266], [-6.008, -16.468, 14.977], [-10.096, -15.65, 15.312], [-7.827, -4.349, 17.231], [-5.621, -3.504, 17.229], [-9.653, -2.698, 17.294], [-8.206, -6.91, 17.273], [-5.992, -6.032, 17.278], [-10.035, -5.226, 17.295], [-8.581, -9.398, 17.206], [-6.345, -8.572, 17.263], [-10.419, -7.758, 17.209], [-8.95, -11.9, 17.255], [-6.716, -11.093, 17.292], [-10.787, -10.242, 17.152], [-9.306, -14.447, 17.286], [-7.107, -13.631, 17.262], [-4.88, -12.766, 17.276], [-7.468, -16.117, 17.08], [-5.248, -15.301, 17.272], [-9.262, -4.02, 19.321], [-7.044, -3.18, 19.321], [-4.825, -2.34, 19.321], [-9.632, -6.539, 19.321], [-7.413, -5.699, 19.321], [-5.195, -4.859, 19.321], [-10.001, -9.058, 19.321], [-7.783, -8.218, 19.321], [-5.565, -7.378, 19.321], [-10.371, -11.577, 19.321], [-8.153, -10.737, 19.321], [-5.934, -9.897, 19.321], [-10.741, -14.096, 19.321], [-8.522, -13.256, 19.321], [-6.304, -12.416, 19.321], [-8.892, -15.775, 19.321], [-6.674, -14.935, 19.321], [-6.55, -4.579, 21.376], [-10.618, -3.74, 21.376], [-8.399, -2.9, 21.376], [-6.92, -7.098, 21.376], [-10.987, -6.259, 21.376], [-8.769, -5.419, 21.376], [-7.29, -9.617, 21.376], [-5.072, -8.778, 21.376], [-9.139, -7.938, 21.376], [-7.66, -12.136, 21.376], [-5.441, -11.297, 21.376], [-9.508, -10.457, 21.376], [-8.029, -14.655, 21.376], [-5.811, -13.816, 21.376], [-9.878, -12.976, 21.376], [-6.181, -16.335, 21.376], [-10.248, -15.495, 21.376]]}, "run_times": ["search of a film's placings with PET-MAD (140 atoms): 123 s on 16 vCPUs (AMD EPYC).", "r²SCAN+rVV10 relaxation of a slab, 5 runs (68 to 140 atoms): 41 to 1,187 s each on 16 vCPUs (AMD EPYC, Intel Xeon).", "r²SCAN+rVV10 levels of a slab (140 atoms): 144 s on 16 vCPUs (AMD EPYC)."]}